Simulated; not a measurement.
{"formula": "KNaMgH4", "space_group": "Cmcm", "property": "relaxed structure and formation energy", "method": {"name": "r²SCAN", "program": "dft", "known_error": "On compounds other than oxides and halides in our tests, it missed measured formation enthalpies by 0.06 eV per atom and volumes by 1.6% on average. Its competing phases and elements may have used any of our builds. Put on one zero, their energies agreed within 0.13 meV per atom in nine of ten, but about one magnetic run in fifty ended in another state."}, "notes": ["A learned potential took the relaxation's first steps, and DFT finished it. No distortion of lower symmetry was looked for, except any that an order of spins or orbitals brings, so the crystal may be unstable against one.", "The hull is built from a list of measured and predicted phases of these elements, in the same method. Most of those were relaxed by a learned potential and then loosely by DFT, which in a few left the potential's cell as it was.", "The formation energy leaves out zero-point energy, which matters with so much hydrogen.", "A label such as H1 counts that element's sites, in the structure's order.", "The formation energy is relative to bcc K, bcc Na, hcp Mg and H₂ molecules.", "Our list of phases has no other structure of this formula, so none was compared.", "The gap in r²SCAN is typically 20 to 30% too narrow, by our tests."], "structure": {"cell": {"a": 5.505, "b": 12.871, "c": 5.51}, "sites": [["K", "4c", 0, 0.1004, 0.25], ["Na", "4c", 0, 0.3911, 0.25], ["Mg", "4c", 0, 0.749, 0.25], ["H", "4c", 0, 0.5894, 0.25], ["H", "4c", 0, 0.9001, 0.25], ["H", "8d", 0.25, 0.25, 0]], "relaxed_in": "r²SCAN", "before_relaxation": {"source": "a calculated one from the Alexandria database", "space_group": "Cmcm", "cell": {"a": 5.505, "b": 12.811, "c": 5.514}, "sites": [["K", "4c", 0, 0.1002, 0.25], ["Na", "4c", 0, 0.3935, 0.25], ["Mg", "4c", 0, 0.7491, 0.25], ["H", "4c", 0, 0.5881, 0.25], ["H", "4c", 0, 0.901, 0.25], ["H", "8d", 0.25, 0.25, 0]]}}, "values": {"formation_energy_eV_per_atom": -0.302, "energy_above_hull_meV_per_atom": 37, "cohesive_energy_eV_per_atom": 2.16, "band_gap_eV": 4.01, "gap_is_direct": false, "least_direct_gap_eV": 4.17, "density_g_per_cm3": 1.54, "volume_Å3_per_atom": 13.94, "magnetic_order": "none", "dimensions_of_bonding": 3, "is_polar": false, "nearest_neighbours_Å": {"Mg–H": 1.94, "Na–H": 2.55, "K–H": 2.58}, "neighbours": {"K": "9 H at 2.58 to 2.76 Å", "Na": "9 H at 2.55 to 2.77 Å", "Mg": "6 H (1 at 1.94, 4 at 1.95 and 1 at 2.05 Å) [MgH₆ octahedron]", "H1": "1 Mg at 2.05 Å, 3 Na (1 at 2.55 and 2 at 2.77 Å) and 2 K at 2.76 Å", "H2": "1 Mg at 1.94 Å, 3 K (1 at 2.58 and 2 at 2.75 Å) and 2 Na at 2.75 Å", "H3": "2 Mg at 1.95 Å (180° apart), 2 Na at 2.66 Å and 2 K at 2.74 Å"}, "shortest_distances_of_other_pairs_Å": {"Na–Mg": 3.29, "K–Mg": 3.35, "K–Na": 3.74, "K–K": 3.78, "Mg–Mg": 3.89, "Na–Na": 3.93}, "lowest_mixture_of_other_formulas": [{"formula": "KMgH3", "space_group": "Pm-3m", "share_of_atoms": 0.714, "formation_energy_eV_per_atom": -0.359, "structure_is_from": "the Materials Project"}, {"formula": "NaH", "space_group": "Fm-3m", "share_of_atoms": 0.286, "formation_energy_eV_per_atom": -0.288, "structure_is_from": "the Materials Project"}], "energy_above_that_mixture_meV_per_atom": 37}, "notes_on_the_results": {"notes": ["Through its 9 H, Na shares faces with 4 Mg, edges with 2 Na, and corners with 8 Na and 1 Mg. Through its 6 H, Mg shares faces with 4 Na, and corners with 1 Na and 4 Mg (Mg–H–Mg 180°). That count leaves out K.", "No moments survive from a start with parallel spins.", "The band gap is indirect, from a point near k = (0.35, 1, 0.34) to a point near k = (0, 0, 0.39). The least direct gap lies at a point near k = (0.52, 0, 0.43). Here k is in the reciprocal axes of the conventional cell."]}, "run_times": {"relaxation_and_ground_state": ["The learned potential PET-MAD, first guess at the structure, which DFT may not use (14 atoms): 13 s on 4 vCPUs (Intel Xeon).", "r²SCAN single point, 2 runs (14 atoms): 12 s (200 k-points) and 18 s (48 k-points, spin-polarised) on 4 vCPUs (Intel Xeon).", "r²SCAN relaxation (14 atoms, 48 k-points, 6 steps): 18 s on 4 vCPUs (Intel Xeon).", "r²SCAN single point with band energies, 3 runs (14 atoms, 48 k-points): from 7 s (bands at 10 k-points) to 15 s (bands at 63 k-points) on 4 vCPUs (Intel Xeon), summing to 36 s.", "Together these used 6.5 vCPU-minutes."]}}